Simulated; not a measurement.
{"material": "amorphous Mo₃₈Si₃₁W₁₈Ni₁₃", "nominal_atomic_percent": {"Mo": 38.0, "Ni": 13.0, "Si": 31.0, "W": 18.0}, "how_its_cells_were_made": "The learned potential PET-MAD-S 1.6 cooled 6 melts of about 100 atoms (starting temperature 2500 to 2900 K) at 27 to 32 K/ps, with its pressure corrected to DFT's, to 45% of their starting temperature, and then to 300 K in a few ps. VASP, in r²SCAN at one k-point, without spin, then relaxed each glass's atoms and volume at 0 K. So fast a quench leaves more disorder than a real glass has, and the composition may really crystallise or unmix.", "cell": "Number 4 of 6. One cell's values scatter about the glass's.", "atoms_in_the_cell": {"Mo": 38, "Ni": 13, "Si": 31, "W": 18}, "structure": {"method": "A learned potential's quench, relaxed in r²SCAN by VASP.", "cubic_cell_side_angstrom": 11.257, "positions_angstrom": {"Mo": [[7.25, 5.42, 1.5], [5.07, 7.36, 6.0], [6.7, 9.72, 0.85], [0.59, 5.7, 0.1], [1.99, 9.5, 5.9], [0.16, 0.41, 4.37], [10.84, 7.77, 6.59], [8.35, 7.49, 2.81], [5.68, 5.12, 3.65], [10.28, 2.23, 2.34], [2.38, 7.73, 10.01], [4.03, 0.21, 0.55], [1.44, 10.04, 0.34], [5.89, 3.04, 1.22], [4.73, 6.6, 10.27], [2.05, 10.23, 3.05], [3.53, 5.34, 0.89], [4.29, 8.91, 8.1], [0.78, 2.38, 6.53], [8.42, 0.97, 3.58], [9.06, 5.22, 10.01], [10.76, 2.92, 11.11], [7.43, 3.12, 5.66], [4.38, 9.08, 11.07], [10.19, 1.01, 8.76], [1.53, 1.28, 1.65], [0.35, 9.55, 8.75], [8.19, 0.95, 11.23], [10.15, 3.43, 4.7], [7.52, 1.19, 7.98], [9.36, 0.89, 5.9], [6.65, 6.62, 8.31], [9.24, 9.39, 0.15], [7.05, 3.95, 8.2], [4.18, 0.87, 3.16], [1.28, 1.09, 9.65], [3.62, 2.71, 5.58], [0.1, 3.81, 8.78]], "Ni": [[5.89, 10.99, 9.65], [10.75, 10.69, 2.14], [3.71, 6.43, 7.94], [4.87, 4.59, 6.99], [4.57, 3.88, 10.05], [1.48, 4.36, 4.9], [7.33, 7.26, 10.96], [4.03, 1.45, 9.48], [2.02, 3.41, 10.61], [2.35, 4.58, 7.2], [1.89, 6.69, 5.69], [7.92, 3.42, 3.05], [6.38, 10.53, 3.39]], "Si": [[8.73, 2.81, 9.63], [5.85, 2.58, 3.79], [2.65, 2.74, 8.31], [1.3, 2.46, 3.89], [2.47, 5.23, 9.46], [6.15, 2.07, 10.06], [6.58, 4.92, 10.44], [0.21, 5.07, 6.53], [1.16, 8.08, 4.09], [9.38, 6.86, 0.5], [9.47, 3.01, 7.24], [6.38, 0.76, 1.76], [2.6, 0.54, 5.17], [8.29, 5.3, 4.21], [10.73, 0.37, 0.06], [7.83, 10.13, 5.07], [1.21, 3.74, 1.56], [3.54, 2.63, 0.71], [6.39, 8.73, 9.63], [6.21, 8.26, 3.93], [6.71, 5.5, 6.04], [8.2, 10.44, 9.37], [1.93, 7.84, 7.63], [8.43, 3.31, 0.83], [2.93, 10.5, 9.54], [0.46, 11.23, 6.95], [5.25, 2.39, 7.54], [8.63, 9.95, 2.54], [3.57, 5.29, 5.17], [0.01, 8.11, 10.77], [4.47, 9.59, 2.41]], "W": [[9.07, 5.53, 7.1], [6.11, 0.73, 5.6], [2.51, 7.76, 1.4], [0.04, 6.48, 8.81], [1.52, 5.8, 2.93], [4.49, 9.88, 5.09], [9.43, 9.89, 7.17], [5.43, 7.31, 1.65], [10.99, 8.01, 2.04], [10.09, 4.99, 2.08], [8.12, 7.64, 5.74], [3.41, 3.62, 3.09], [4.06, 0.14, 7.31], [3.67, 7.5, 3.75], [10.58, 6.27, 4.38], [9.03, 7.97, 8.97], [6.66, 9.62, 7.3], [10.19, 9.31, 4.45]]}}, "density": {"method": "The volume that VASP's r²SCAN gave after the learned potential's quench.", "known_error": "Against 31 measured amorphous metals it was 3% high on average, and its root-mean-square error in a change was 9%.", "g_per_cm3": 10.0}, "resistivity": {"method": "Calculated by the Kubo–Greenwood formula, in r²SCAN without spin, by our plane-wave PAW DFT code, at 500 eV on a shifted 3×3×3 mesh. The formula's delta function is broadened to a half-width of 0.1 eV at 1/e of its height. The conductivity is averaged over the axes. The structure is VASP's relaxed one, with no thermal motion, so the temperature enters only by the Fermi function. Spin–orbit coupling, localisation beyond the cell, and a real sample's impurities, voids and surfaces are left out.", "known_error": "It narrowly missed our bar on 93 measured amorphous metals with under 40% of Mn, Fe and Co. It was about 10% low on average, and the root-mean-square error of the logarithm was 26% (32% among films), against 53% for one constant. By a split made afterwards, the 71 that are based on transition metals give 21% against 28%, with 83% of clearly different pairs in the right order, where our bar is 85%. All ten that measure over 300 µΩ cm came out at 0.4 to 0.7 of that. Only one of the 93 held nitrogen, and none was a boride or phosphide of an early transition metal.", "cautions": ["Some of these results are doubtful; see the notes after them."], "at_300_k_microohm_cm": 184.0, "at_other_broadenings_microohm_cm": {"0.05 eV": 189.0, "0.2 eV": 178.0, "0.4 eV": 170.0}, "notes_on_the_results": {"cautions": ["In this cell, the program found no broadening at which the conductivity is level at 300 K.", "Among the checked alloys that were calculated at 100 to 200 µΩ cm, one constant did as well as this method (22%), so a small difference from another such alloy may not be real."]}}, "density_of_states": {"method": "Our sums over the same levels, in r²SCAN without spin, by our plane-wave PAW DFT code, each broadened by exp(−x²/s²) with s = 0.15 eV, and counting both spins.", "known_error": "It wasn't checked against measurements. A measured Sommerfeld coefficient is larger than the bare one, by the electrons' coupling to vibrations and spins.", "at_the_fermi_level_per_ev_and_atom": 0.54}, "run_times": ["r²SCAN ground state and Kubo–Greenwood sums in our DFT code (100 atoms): 178 s on 16 vCPUs (AMD EPYC)."]}